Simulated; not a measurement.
{"formula": "Ag2MoI4O14", "space_group": "C2/c", "property": "the gap in a hybrid whose share of exact exchange follows the crystal's screening", "method": {"name": "a dielectric-dependent hybrid, starting from the crystal as relaxed in r²SCAN", "program": "dft", "run_in": "DD-r²SCANH with spin–orbit coupling", "in_general": "DD-r²SCANH is r²SCAN with a share 1/ε∞ of exact exchange at every range. Elements beyond Ni bring spin–orbit coupling, except beside some lanthanides. Zero-point motion, narrowing wide gaps by up to 1 eV, is omitted. Allowing for both, over 39 solids (Riemelmoser et al., 2026, Nat. Commun. 17, 8323) its mean error was 0.1 eV for gaps under 4.5 eV and 0.4 above. HSE06 rivals it only below 2 eV. The DFT code gives the permittivity and the levels, and our own scripts find the band edges among them.", "caveats": ["This hybrid has no fitted number, but its authors chose r²SCAN as its base by agreement with measured band gaps, and this crystal may have been among those compared."]}, "notes": ["The DFT code calculated the crystal as relaxed in r²SCAN, with no atom moved, in the dielectric-dependent hybrid DD-r²SCANH, which here is r²SCAN with 21.2% exact exchange at every range."], "values": {"band_gap_by_DD-r²SCANH_in_eV": 3.77, "excess_of_the_least_direct_gap_over_the_band_gap_by_DD-r²SCANH_in_eV": 0.12, "electronic_permittivity_by_r²SCAN": 4.72}, "structure": {"cell": {"a": 12.571, "b": 5.702, "c": 17.516, "beta": 99.07}, "sites": [["Ag", "8f", 0.1747, -0.0014, 0.4615], ["Mo", "4e", 0, 0.9264, 0.25], ["I", "8f", 0.0435, 0.4134, 0.5886], ["I", "8f", 0.2125, 0.5048, 0.8265], ["O", "8f", 0.0128, 0.151, 0.8592], ["O", "8f", 0.0493, 0.3062, 0.9976], ["O", "8f", 0.1093, 0.1107, 0.2552], ["O", "8f", 0.1146, 0.3707, 0.7491], ["O", "8f", 0.1224, 0.3899, 0.3907], ["O", "8f", 0.1619, 0.2553, 0.5681], ["O", "8f", 0.2362, 0.2547, 0.1213]], "relaxed_in": "r²SCAN", "starting_structure": "a measured one from the Crystallography Open Database"}, "notes_on_the_results": {"notes": ["That share is the inverse of the electronic permittivity, which by perturbation theory in r²SCAN is 4.72, the mean of the principal values 4.29, 4.78 and 5.09.", "Band gap in DD-r²SCANH, with spin–orbit coupling: 3.77 eV, indirect, from the zone-boundary point k = (1, 0, 0) to a point near k = (0, 0.44, 0). The least direct gap is 3.89 eV, at the zone-boundary point k = (1, 0, 0). Without the coupling the band gap is 3.82 eV. The change that the coupling makes was found on a coarser k-mesh. Here k is in the reciprocal axes of the conventional cell."]}, "run_times": {"this_calculation": ["r²SCAN DFPT permittivity and Born charges with their ground state (42 atoms, 30 k-points, further k-points of its own for the field's response): 77 s on 16 vCPUs (AMD EPYC).", "r²SCAN-based global hybrid single point with band energies (42 atoms, 15 k-points, bands at 8 k-points): 4.1 min on 32 vCPUs (AMD EPYC).", "r²SCAN-based global hybrid single point with band energies (42 atoms, 9 k-points, bands at 8 k-points): 16 min on 16 vCPUs (Intel Xeon).", "r²SCAN+SOC single point with band energies (42 atoms, 12 k-points, with a search for the band edges over many further k-points): 40 s on 16 vCPUs (AMD EPYC).", "r²SCAN-based global hybrid+SOC single point with band energies (42 atoms, 9 k-points, bands at 4 k-points): 36 min on 8 vCPUs (AMD EPYC).", "Together these used 12 vCPU-hours."]}}